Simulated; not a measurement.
{"formula": "Zr3Au", "space_group": "Pm-3n", "property": "a structure, formation energy and energy above competing phases from up to four learned potentials", "method": {"name": "a look by learned potentials, starting from the crystal as relaxed in r²SCAN", "program": "UPET 0.3.1; MACE 0.3.16; ASE 3.30", "run_in": "the learned potential PET-MAD", "as_run": ["Learned potentials relaxed the crystal again, with its symmetry kept, so the structure and all values here come from their relaxations and not from DFT's. They give no moments and no gap. This is PET-MAD's structure."], "in_general": "Up to four learned potentials, and not DFT, relax the crystal, its elements and its likeliest competing phases: PET-MAD 1.6 and PET-OMATPES, which learned r²SCAN, and PET-OMat and MACE-MPA-0, which learned PBE. The first that suits it gives the values. None has dispersion or tells magnetic orders apart. For nine in ten dense, nonmagnetic crystals, volume was within 1% of r²SCAN's, and energy above competing phases within 25 meV per atom. ASE relaxes each structure, and our own scripts compare their energies. A gas is taken as a solid, with a fixed correction to r²SCAN's gas in the potentials that learned that functional."}, "notes": ["potential | learned from | space group | volume (Å³ per atom) | formation energy (eV per atom) | height above the lowest mixture (meV per atom)", "Fixed settings of the potentials' relaxations of a crystal and its competing phases, unless a run says otherwise: BFGS moves the atoms and the cell together, in steps of up to 0.15 Å, until the forces are under 0.003 eV/Å or ten energies in a row lie within 0.04 meV per atom. It stops after 300 steps, or fewer in a cell of over 20 atoms, and has then settled only if its energy moved by under 2 meV per atom in the last fifth of those steps."], "values": {"volume_in_a_learned_potential_at_its_own_relaxed_structure_in_Å³_per_atom": 20.97, "formation_energy_in_a_learned_potential_at_its_own_relaxed_structures_in_eV_per_atom": -0.37, "energy_above_competing_phases_in_a_learned_potential_at_its_own_relaxed_structures_in_meV_per_atom": -24}, "structure": {"cell": {"a": 5.508}, "sites": [["Zr", "6c", 0.25, 0, 0.5], ["Au", "2a", 0, 0, 0]], "relaxed_in": "r²SCAN", "starting_structure": "a measured one from the Crystallography Open Database"}, "notes_on_the_results": {"notes": ["Learned potentials relaxed the crystal again, with its symmetry kept, so the structure and all values here come from their relaxations and not from DFT's. They give no moments and no gap. This is PET-MAD's structure.", "Relaxed Zr₃Au: space group Pm-3n, 8 atoms in the primitive cell, 20.97 Å³ per atom, 9.32 g/cm³", "{\"group\": \"Pm-3n\", \"cell\": {\"a\": 5.515}, \"sites\": [[\"Zr\", \"6c\", 0.25, 0, 0.5], [\"Au\", \"2a\", 0, 0, 0]]}", "Neighbours: Zr has 10 Zr (2 at 2.76 and 8 at 3.38 Å) and 4 Au at 3.08 Å. Au has 12 Zr at 3.08 Å [icosahedron].", "PET-MAD | r²SCAN | Pm-3n | 20.97 | −0.370 | −24", "PET-OMATPES | r²SCAN | Pm-3n | 20.90 | −0.387 | −37", "PET-OMat | PBE | Pm-3n | 21.16 | −0.360 | −30", "MACE-MPA-0 | PBE | Pm-3n | 20.61 | −0.351 | −39", "Each potential's energies are on its own scale. It relaxed the elements too, and the listed phases that were likeliest to compete: 2 compounds of other formulas. In PET-MAD the energy above these competing phases is −24 meV per atom, which is the height above the mixture.", "In each potential, the lowest mixture is 75% Zr₂Au (from the Materials Project, space group I4/mmm) and 25% elemental Zr (space group P6_3/mmc), by atoms.", "Relaxing the crystal took 2 steps in PET-MAD, 2 steps in PET-OMATPES (from PET-MAD's result), 2 steps in PET-OMat and 3 steps in MACE-MPA-0."]}, "run_times": {"this_calculation": ["The learned potentials MACE-MPA-0, PET-MAD, PET-OMat and PET-OMATPES, relaxation in each, 7 runs: from 12 s (8 atoms) to 28 s (1 atom) on 4 vCPUs (AMD EPYC), summing to 2.5 min."]}}